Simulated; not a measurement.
{"formula": "Nb3CuAl3Si2", "space_group": "P-62m", "property": "plasma frequency and Fermi velocity", "method": {"name": "r²SCAN", "program": "The DFT code and BoltzTraP2 26.3.1", "known_error": "In our tests on 28 metals, its plasma frequencies missed the measured ones by 13% in the median and were mostly too high, most of all in the magnets Fe and FeSn, at 1.7 and 2.6 times the measured."}, "notes": ["BoltzTraP2 interpolated the bands from 140 irreducible k-points. The sums over the Fermi surface are at 300 K, without spin–orbit coupling. The plasma frequency is Drude's, unscreened. All electrons are taken to have one mean free path λ, which isn't calculated. Correlations that make electrons heavier are left out."], "structure": {"cell": {"a": 6.611, "c": 3.52}, "sites": [["Nb", "3f", 0.4078, 0, 0], ["Cu", "1a", 0, 0, 0], ["Al", "3g", 0.7471, 0, 0.5], ["Si", "2d", "1/3", "2/3", 0.5]], "relaxed_in": "r²SCAN", "starting_structure": "a calculated one from the Alexandria database"}, "values": {"plasma_frequency_eV": 3.14, "rms_fermi_velocity_1e5_m_per_s": 3.31, "resistivity_times_mean_free_path_1e-16_ohm_m2": 17.2, "lowest_plasma_frequency_eV": 2.8, "highest_plasma_frequency_eV": 3.73, "resistivity_times_mean_free_path_along_best_axis_1e-16_ohm_m2": 13.2, "resistivity_times_mean_free_path_along_worst_axis_1e-16_ohm_m2": 20.4}, "ground_state": {"method": "r²SCAN", "program": "dft", "energy_above_hull_meV_per_atom": 73, "magnetic_order": "none"}, "notes_on_the_results": {"notes": ["The plasma frequency is 2.80 eV in the ab plane and 3.73 along c, with a root mean square of 3.14. On their own k-mesh, these sums have 0.51 states per eV and atom at the Fermi level.", "The resistivity times λ is 20.4 × 10⁻¹⁶ Ω m² in the ab plane and 13.2 along c, with a harmonic mean of 17.2."]}, "run_times": {"this_property": ["r²SCAN single point with band energies, 2 runs (9 atoms, 396 k-points): 27 s (bands at 56 k-points) and 32 s (bands at 140 k-points) on 4 vCPUs (Intel Xeon).", "r²SCAN single point with band energies (9 atoms, 396 k-points, bands at 320 k-points): 12 s on 16 vCPUs (AMD EPYC).", "BoltzTraP2, band interpolation and Boltzmann transport, 2 runs (9 atoms, 4 bands): 5 s (56 irreducible k-points) and 5 s (140 irreducible k-points) on 4 vCPUs (AMD EPYC).", "Together these used 7.8 vCPU-minutes."]}}